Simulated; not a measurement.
{"formula": "Ti3Sn", "space_group": "Pm-3m", "property": "relaxed structure and formation energy", "method": {"name": "r²SCAN", "program": "dft", "known_error": "On alloys and other crystals with few anions or none in our tests, it missed measured formation enthalpies by 0.05 eV per atom and volumes by 1.5% on average."}, "notes": ["A learned potential took the relaxation's first steps, and DFT finished it. No distortion of lower symmetry was looked for, except any that an order of spins or orbitals brings, so the crystal may be unstable against one.", "The values with spin–orbit coupling rest on a further run, with no atom moved and the spins started along c. All the others leave it out.", "The hull is built from a list of measured and predicted phases of these elements, in the same method. Most of those were relaxed by a learned potential and then loosely by DFT, which in a few left the potential's cell as it was.", "In our tests the cohesive energies of 22 transition metals missed by 0.4 eV per atom on average, and a compound carries its elements' errors in proportion.", "The states at the Fermi level are averaged over about 0.1 eV.", "The formation energy is relative to ω-Ti (lower in r²SCAN than its usual form) and grey Sn.", "A real form can lie above another if it is made at high pressure or temperature. DFT can also misrank two forms, as r²SCAN puts rutile above anatase, and hcp Co above bcc.", "r²SCAN puts grey tin, the reference for Sn, about 0.1 eV per atom too far below white tin, the metal (against the real difference in Mehl et al., arXiv:2010.07168). So a metal's formation energy can be about 0.1 eV too high for each Sn atom, as our fit to measured intermetallics also finds, with a wide scatter. That changes its energy above the hull only where elemental Sn is a competing phase.", "r²SCAN can give a metal moments that are too large, or that the real one lacks, and can choose the wrong order."], "structure": {"cell": {"a": 4.192}, "sites": [["Ti", "3c", 0, 0.5, 0.5], ["Sn", "1a", 0, 0, 0]], "relaxed_in": "r²SCAN", "before_relaxation": {"source": "a calculated one from the Materials Project", "space_group": "Pm-3m", "cell": {"a": 4.157}, "sites": [["Ti", "3c", 0, 0.5, 0.5], ["Sn", "1a", 0, 0, 0]]}}, "values": {"formation_energy_eV_per_atom": -0.303, "energy_above_hull_meV_per_atom": 41, "cohesive_energy_eV_per_atom": 4.63, "band_gap_eV": 0.0, "states_at_fermi_level_per_eV_per_atom": 0.84, "unenhanced_sommerfeld_coefficient_mJ_per_K2_per_mol_of_atoms": 1.97, "density_g_per_cm3": 5.91, "volume_Å3_per_atom": 18.42, "magnetic_order": "ferromagnetic", "kind_of_order_is_decided_in_this_method": true, "net_moment_μB_per_formula_unit": 3.99, "formation_energy_with_spin_orbit_eV_per_atom": -0.303, "band_gap_with_spin_orbit_eV": 0.0, "states_at_fermi_level_with_spin_orbit_per_eV_per_atom": 0.82, "dimensions_of_bonding": 3, "is_polar": false, "nearest_neighbours_Å": {"Ti–Sn": 2.96, "Ti–Ti": 2.96}, "neighbours": {"Ti": "8 Ti at 2.96 Å and 4 Sn at 2.96 Å [cuboctahedron]", "Sn": "12 Ti at 2.96 Å [cuboctahedron]"}, "lowest_mixture_of_other_formulas": [{"formula": "Ti5Sn", "space_group": "Cmmm", "share_of_atoms": 0.5, "formation_energy_eV_per_atom": -0.209, "structure_is_from": "Alexandria"}, {"formula": "Ti2Sn", "space_group": "P6_3/mmc", "share_of_atoms": 0.5, "formation_energy_eV_per_atom": -0.382, "structure_is_from": "the Materials Project"}], "energy_above_that_mixture_meV_per_atom": -7}, "measured": ["Measured on Ti3Sn (P63/mmc): density 6 g/cm³."], "notes_on_the_results": {"notes": ["The crystal lies 41 meV per atom above another structure of this formula, one built by analogy in space group Pm-3n. That structure has a formation energy of −0.344 eV per atom and 18.3 Å³ per atom, and is listed with 8 atoms in its primitive cell. On its own mesh of k-points, that structure's gap is zero in r²SCAN (a full calculation may find another magnetic order).", "The relaxed crystal is itself among the listed phases, one from the Materials Project, and the Materials Project or the COD lists a sample in its space group."]}, "run_times": {"relaxation_and_ground_state": ["r²SCAN single point, 12 runs: from 4 s (4 atoms, 686 k-points, light settings) to 95 s (8 atoms, 432 k-points, spin-polarised, light settings) on 4 vCPUs, summing to 4.2 min.", "r²SCAN single point, 2 runs (spin-polarised): 27 s (16 atoms, 256 k-points, light settings) and 62 s (8 atoms, 12×12×12 k-mesh) on 16 vCPUs.", "r²SCAN single point (16 atoms, 864 k-points, spin-polarised): 4.9 min on 32 vCPUs (AMD EPYC).", "r²SCAN relaxation, 2 runs (4 atoms, 500 k-points, spin-polarised): 34 s (4 steps) and 39 s (5 steps) on 4 vCPUs (Intel Xeon).", "r²SCAN relaxation, 5 runs (spin-polarised): from 25 s (4 atoms, 2,916 k-points, 4 steps) to 22 min (16 atoms, 200 k-points, 10 steps) on 16 vCPUs, summing to 25 min.", "r²SCAN relaxation, with its SCF unconverged (16 atoms, 200 k-points, spin-polarised): 2.5 min on 16 vCPUs (Intel Xeon).", "r²SCAN single point with band energies (4 atoms, 3,456 k-points, bands at 118 k-points, spin-polarised): 47 s on 4 vCPUs (Intel Xeon).", "r²SCAN single point with density of states (4 atoms, 2,048 k-points, spin-polarised): 30 s on 4 vCPUs (Intel Xeon).", "r²SCAN+SOC single point with density of states (4 atoms, 2,048 k-points): 68 s on 16 vCPUs (AMD EPYC).", "Together these used 11 vCPU-hours."]}}